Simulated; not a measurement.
{"compound": "C16H48SeSi8", "formula": "C16H48SeSi8", "g_per_mol": 544.2, "smiles": "C[Si](C)(C)[Si]1([Si](C)(C)C)[Se][Si]([Si](C)(C)C)([Si](C)(C)C)[Si](C)(C)[Si]1(C)C", "crystal": "The start is a measured structure (at 293 K, Xiao et al., 2013, doi:10.1039/c2dt32406g; COD 7022347). As it's used here, it's in P2/c and is made of molecules, with 2 C16H48SeSi8 in a primitive cell.", "method": "Plane-wave PAW DFT in VASP 6.6.1, at 520 eV, without spin–orbit coupling. rev-vdW-DF2 relaxed the crystal, with its cell and in its starting symmetry unless a mode at Γ proved clearly unstable, and the free molecule. r²SCAN-D4, r²SCAN+rVV10 and, in all but the dearest crystals, PBE0-D4 are single points on those structures. The compound is taken to stay this crystal and to evaporate whole: melting, other crystal forms, the loss of a ligand and decomposition weren't calculated, so a value doesn't show that it can be sublimed. Each molecule is in a cube that keeps it over 9 Å from its images, with a dipole correction. The crystal's k-mesh is 2×2×1 for its energies, in a primitive cell of 8.6×13.1×14.4 Å, and repeats over at least 10.5 Å for its relaxation. PBE0's exact exchange is cut off at 7 Å in both phases. No larger or smaller molecule was tried in the vapour. Its vibrations weren't calculated, so it has no vapour pressure, and the crystal's stability is untested.", "known_errors": ["In a check against measurements, rev-vdW-DF2 met our marks for enthalpies and temperatures, but missed our mark for changes between like compounds. They're mostly halides, carbonyls, cyclopentadienyls and β-diketonates, with no amide or alkoxide. Some vibrations, single points and gases' shapes were redone after its first scores.", "On 69 measured crystals the enthalpy's mean error was 13% in rev-vdW-DF2, 13% in r²SCAN-D4, 19% in r²SCAN+rVV10 and 11% in PBE0-D4, with biases of +8%, +3%, +17% and +3%. Part of that is the measurements', as two of one compound differ by 13% on average, in the 39 that have several. In rev-vdW-DF2 the change between 92 like pairs was off by 14 kJ/mol (81% of its mean size), with the right sign in 40 of the 53 changes of 10 kJ/mol or more.", "On 29, the kelvins at which a measured pressure is reached were off by 8%, 12%, 8% and 12%, in that order of methods, and the pressures by a mean 1.0, 1.6, 1.0 and 1.7 powers of ten. For the 16 metal-organics, hypothetical packings included, log10 of the calculated pressure over the measured one averaged +1.2, +1.9, +0.1 and +2.4, and 9 M(acac)3's entropies of sublimation were 12 to 20% too high, which r²SCAN+rVV10's high enthalpies offset.", "Hypothetical packings were off by 24% in 25 enthalpies and 15% in 6 temperatures, in rev-vdW-DF2. The worst temperature, ZrBr4's, was off by -44%.", "A second DFT program, our DFT code, repeated 44 early crystals' static energies on the same structures. It differed by a mean 1.5% in r²SCAN+rVV10, but was always lower in rev-vdW-DF2: by 4 to 7% for compounds with carbon, and by up to 18% for halides.", "In small crystals, 680 eV (six tested) or finer grids (five) moved the static energies by 0.6% at most. Another 3 Å on the least vacuum and the mesh's least repeat (eleven) moved them by up to 0.3%, or 2% in SbI3. A larger cell for the vibrations moved six crystals' entropies by up to 1.6%, and their lowest optical modes by up to 7%, but in 39 whose first cell had forces of over 0.04 eV/Å it moved the entropy by up to 6%, and in 17 of those a low mode by 10 to 58%. ", "For a random 30 early molecules of over 35 atoms, a longer search of the gas's shapes, from another seed, gained at most 0.6 kJ/mol (0.3% of the static energy). "], "spin": {"net_unpaired_electrons": "0", "about": "No other spin of the crystal's own molecule was calculated."}, "sublimation": [{"change": "C16H48SeSi8, crystal → C16H48SeSi8, gas", "static_energy_kJ_per_mol": {"rev-vdW-DF2": 142.8, "r²SCAN-D4": 122.0, "r²SCAN+rVV10": 138.9, "PBE0-D4": 120.2, "range": "22.6 kJ/mol, 17% of their mean size"}, "enthalpy_at_298_K_kJ_per_mol_guessed_as_2RT_less": {"rev-vdW-DF2": 137.8, "r²SCAN-D4": 117.1, "r²SCAN+rVV10": 134.0, "PBE0-D4": 115.3, "range": "22.5 kJ/mol, 18% of their mean size"}}], "parts_of_the_first_static_energy_kJ_per_mol": {"parting_the_rigid_molecules_in_rev-vdW-DF2": 148.9, "their_relaxing_in_the_gas_in_rev-vdW-DF2": -6.1, "the_D4_term_of_r²SCAN-D4": 93.1, "the_D4_term_of_PBE0-D4": 145.7}, "in_rev-vdW-DF2": {"mean_bonds_Å": {"measured": {"Se–Si": 2.315, "Si–C": 1.867, "Si–Si": 2.345}, "relaxed_crystal": {"Se–Si": 2.361, "Si–C": 1.891, "Si–Si": 2.359}, "gas": {"Se–Si": 2.349, "Si–C": 1.892, "Si–Si": 2.359}}, "crystal": {"density_g_per_cm3": 1.158, "short_contacts_between_molecules_Å": {"C···H": 2.86, "H···H": 2.32, "C···C": 3.69}, "space_group": "P2/c", "hall_symbol": "-P 2yc", "cell_Å_and_degrees": [13.113, 8.552, 16.824, 90.0, 124.184, 90.0], "fractional_sites": "Se 0.5000 0.9177 0.2500; Si 0.1893 0.7726 0.1919; Si 0.2570 0.8341 0.9930; Si 0.4055 0.4884 0.1744; Si 0.3330 0.7484 0.1504; C 0.0450 0.6630 0.0991; C 0.1499 0.9843 0.1949; C 0.2518 0.6852 0.3143; C 0.1960 0.0402 0.9738; C 0.1300 0.7015 0.9000; C 0.3884 0.8322 0.9773; C 0.2944 0.3437 0.1727; C 0.4334 0.4239 0.0805; H 0.9750 0.6692 0.1160; H 0.0647 0.5387 0.0963; H 0.0038 0.7127 0.0267; H 0.0850 0.9935 0.2169; H 0.1066 0.0408 0.1240; H 0.2333 0.0518 0.2463; H 0.3349 0.7476 0.3711; H 0.2757 0.5607 0.3175; H 0.1819 0.6933 0.3312; H 0.1576 0.0771 0.8992; H 0.2700 0.1228 0.0221; H 0.1225 0.0506 0.9864; H 0.0456 0.7111 0.8991; H 0.1585 0.5778 0.9122; H 0.1060 0.7337 0.8278; H 0.4189 0.7121 0.9779; H 0.3603 0.8867 0.9083; H 0.4677 0.8980 0.0356; H 0.2060 0.3405 0.1016; H 0.2751 0.3706 0.2270; H 0.3351 0.2255 0.1879; H 0.4674 0.3023 0.0953; H 0.5033 0.4974 0.0817; H 0.3486 0.4278 0.0074"}, "gas": {"C16H48SeSi8": {"search": "The learned potential OrbMol-v2 relaxed 32 shaken starts, with any groups turned, and no other isomer tried. DFT relaxed the shape that it has in the crystal's start, and the potential's lowest. They ended within 0.3 kJ/mol.", "dipole_D": 1.76, "structure_Å": "Se -0.439 -1.000 -0.977; Si 0.573 2.074 -2.852; Si -3.057 1.610 -1.473; Si 2.580 -2.699 0.409; Si -0.761 -2.503 2.433; Si -0.117 2.268 1.018; Si 1.429 0.725 1.905; Si -0.754 1.327 -1.049; Si 0.742 -1.353 1.023; C 0.126 3.857 -3.302; C 0.275 0.956 -4.343; C 2.410 1.988 -2.420; C -3.494 0.958 -3.191; C -3.499 3.448 -1.383; C -4.065 0.656 -0.194; C 3.729 -2.924 1.895; C 3.527 -1.882 -1.004; C 1.986 -4.397 -0.168; C 0.154 -3.217 3.927; C -1.569 -3.905 1.462; C -2.132 -1.353 3.039; C 0.648 3.988 0.759; C -1.588 2.463 2.201; C 1.401 0.684 3.805; C 3.188 1.186 1.363; H 0.771 4.218 -4.121; H 0.256 4.539 -2.447; H -0.919 3.936 -3.642; H 0.937 1.248 -5.176; H -0.764 1.012 -4.699; H 0.489 -0.094 -4.089; H 2.695 0.966 -2.123; H 2.676 2.671 -1.599; H 3.018 2.265 -3.298; H -4.585 1.001 -3.351; H -3.176 -0.089 -3.314; H -3.014 1.553 -3.984; H -2.931 4.038 -2.119; H -3.292 3.867 -0.386; H -4.572 3.595 -1.591; H -3.929 1.064 0.819; H -5.140 0.707 -0.439; H -3.768 -0.405 -0.179; H 3.210 -3.402 2.741; H 4.128 -1.960 2.248; H 4.587 -3.562 1.624; H 3.987 -0.932 -0.691; H 2.856 -1.675 -1.853; H 4.333 -2.548 -1.359; H 2.835 -4.991 -0.546; H 1.248 -4.308 -0.981; H 1.519 -4.964 0.653; H -0.554 -3.723 4.604; H 0.668 -2.432 4.504; H 0.909 -3.958 3.619; H -2.325 -4.413 2.084; H -0.834 -4.658 1.137; H -2.072 -3.516 0.563; H -2.665 -0.897 2.190; H -1.743 -0.544 3.677; H -2.868 -1.923 3.631; H -0.076 4.673 0.288; H 1.543 3.948 0.120; H 0.942 4.427 1.727; H -1.243 2.858 3.171; H -2.094 1.504 2.387; H -2.332 3.167 1.795; H 2.087 -0.088 4.191; H 0.395 0.470 4.196; H 1.725 1.655 4.214; H 3.453 2.183 1.754; H 3.286 1.215 0.269; H 3.925 0.465 1.753"}}}, "run_times": ["r²SCAN single point on a molecule, to choose its spin, in VASP (73 atoms): 46 s on 32 vCPUs (AMD EPYC).", "rev-vdW-DF2 relaxation of a crystal and its cell in VASP (146 atoms): 711 s on 16 vCPUs (AMD EPYC).", "single points on a crystal, up to r²SCAN+rVV10, in VASP (146 atoms): 508 s on 16 vCPUs (Intel Xeon).", "single points on a crystal, up to PBE0, in VASP (146 atoms): 1,428 s on 16 vCPUs (AMD EPYC).", "rev-vdW-DF2 single point on a molecule in its crystal's shape, in VASP (73 atoms): 133 s on 32 vCPUs (AMD EPYC).", "a search of a molecule's shapes, with the learned potential OrbMol-v2 (73 atoms): 263 s on 8 vCPUs (AMD EPYC).", "rev-vdW-DF2 relaxation of a molecule in VASP, 2 runs (73 atoms): 262 to 475 s each on 32 vCPUs (AMD EPYC).", "single points on a molecule, up to r²SCAN+rVV10, in VASP (73 atoms): 357 s on 32 vCPUs (AMD EPYC).", "single points on a molecule, up to PBE0, in VASP (73 atoms): 878 s on 32 vCPUs (Intel Xeon)."]}